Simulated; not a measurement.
{"property": "segregation of a dopant, solute or vacancy to a planar fault", "host": "Rh", "host_structure": "fcc", "fault": "intrinsic stacking fault on (1 1 1)", "guest": "Re on a site of Rh", "series": ["Guests on sites of Rh at the intrinsic stacking fault on (1 1 1) in fcc Rh"], "definition": "A segregation energy is that of the cell with the guest at a site, less that with it at the reference, 12.1 Å from the fault's middle. A negative one means that the fault binds the guest.", "method": "r²SCAN, with plane waves and PAW, in a fixed periodic cell of 132 sites, in which the faults lie 24 Å apart and the guest 9.3 Å from its images. The learned potential PET-MAD, which knows no charge, relaxed 15 starts, with the guest or its neighbours pushed off each site. r²SCAN relaxed every atom, from each ideal site, keeping each start's symmetry. The plane waves faded out smoothly about a cutoff of 450 eV, with Gaussian smearing of 0.2 eV, and energies are taken to zero width. It was relaxed on 4×4×1 k-points, and its energy is on 7×7×2. The DFT code's search for lower electronic states ran on each final structure, on the coarser mesh, and included magnetic ones. PBEsol and RPBE repeated the main sites as single points on r²SCAN's structures, at 360 and 360 eV. The structures were scaled by 0.995 for PBEsol and 1.014 for RPBE, which brings the pure host to that functional's own volume. There is no spin–orbit coupling, and no vibration or temperature. Neighbours are listed out to 3.28 Å, or to 1.22 times the nearest one's distance if that is more.", "known_errors": "No segregation energy has been checked directly. The changes that they imply in an intrinsic fault's energy missed their check against four measured alloys of Cu and Ag, with 5 to 10% of solute: all fell, as measured, but the median error was 75% (8 mJ/m²), and the three of Cu fell too far. Wider or longer cells, or denser k-meshes, moved the energies of ten substitutional solutes in nonmagnetic elemental metals by 0.005 eV (5%) on average, and at most by 0.02. Larger cells weren't tried in compounds. A search with three times the starts and no symmetry changed one of 13 cases drawn at random, none of them an interstitial, by over 0.01 eV. That was Ni in TiN, by 0.06, which can leave its site in several directions. A metal's expansion is an estimate, corrected by the finer mesh's stress and a guessed stiffness, and can differ by 0.05 Å from its relaxed structure's.", "segregation_energy_on_the_site_nearest_the_fault's_middle_eV": {"r2SCAN": -0.133, "PBEsol": -0.123, "RPBE": -0.111}, "agreement": "The methods agree on the sign. They span 0.022, or 18% of their mean size.", "sites": [{"height_ang": -1.11, "segregation_energy_eV": {"r2SCAN": -0.133, "PBEsol": -0.123, "RPBE": -0.111}, "r2SCAN": {"without_the_guest": {"stacking": "hexagonal", "neighbours_ang": "9 Rh at 2.687, 3 Rh at 2.702", "bader_charge_e": -0.01}, "neighbours_ang": "3 Rh at 2.655, 3 Rh at 2.663, 6 Rh at 2.670", "move_off_the_site_ang": 0.02, "bader_charge_e": 0.64, "segregation_on_the_coarser_mesh_eV": -0.186}}, {"height_ang": -3.3, "segregation_energy_eV": {"r2SCAN": -0.099, "PBEsol": -0.087, "RPBE": -0.082}, "r2SCAN": {"without_the_guest": {"stacking": "cubic", "neighbours_ang": "6 Rh at 2.684, 6 Rh at 2.688", "bader_charge_e": 0.01}, "neighbours_ang": "3 Rh at 2.649, 6 Rh at 2.659, 3 Rh at 2.682", "move_off_the_site_ang": 0.03, "bader_charge_e": 0.66, "segregation_on_the_coarser_mesh_eV": -0.113}}, {"height_ang": -5.49, "segregation_energy_eV": {"r2SCAN": 0.008}, "r2SCAN": {"without_the_guest": {"stacking": "cubic", "neighbours_ang": "3 Rh at 2.683, 9 Rh at 2.688", "bader_charge_e": 0.0}, "neighbours_ang": "9 Rh at 2.661, 3 Rh at 2.665", "move_off_the_site_ang": 0.0, "bader_charge_e": 0.65, "segregation_on_the_coarser_mesh_eV": 0.023}}, {"height_ang": -9.88, "segregation_energy_eV": {"r2SCAN": 0.003}, "r2SCAN": {"without_the_guest": {"stacking": "cubic", "neighbours_ang": "12 Rh at 2.688", "bader_charge_e": 0.0}, "neighbours_ang": "12 Rh at 2.662", "move_off_the_site_ang": 0.0, "bader_charge_e": 0.65, "segregation_on_the_coarser_mesh_eV": 0.01}}, {"height_ang": 12.07, "role": "the reference", "stands_at_eV": 0.0, "r2SCAN": {"without_the_guest": {"stacking": "cubic", "neighbours_ang": "12 Rh at 2.688", "bader_charge_e": 0.0}, "neighbours_ang": "12 Rh at 2.663", "move_off_the_site_ang": 0.0, "bader_charge_e": 0.65}}], "change_in_the_fault's_energy_for_each_percent_of_those_sites_mJ_per_m2": {"about": "It's an estimate for dilute guests spread at random, with no segregation. One part sums the energies on the 6 atomic planes of Rh nearest the fault, and is uncertain by about 0.8, from the reference alone. The other is from the fault's own stress, as each per cent changes the lattice by +0.017%, taken as alike along all axes.", "r2SCAN": -11.7, "its_parts": {"from_the_sites": -11.5, "from_the_lattice": -0.3}}, "relaxation_volume_at_the_reference_from_the_cell's_pressure_r2SCAN_ang3": 0.7, "clean_fault_r2SCAN": {"energy_mJ_per_m2": 248, "expansion_along_the_normal_ang": 0.0, "volume_for_each_site_ang3": 13.73}, "perfect_crystal_r2SCAN": {"space_group": "Fm-3m (225)", "unstrained_cell_to_which_the_indices_refer": {"a_ang": 3.801, "b_ang": 3.801, "c_ang": 3.801, "alpha": 90.0, "beta": 90.0, "gamma": 90.0}, "bulk_modulus_at_fixed_shape_and_sites_GPa": 281}, "structures_r2SCAN": {"about": "The atoms are those nearest the guest, in Å from it, with z along the fault's normal.", "cell_ang": [[8.063, -4.655, 0.0], [0.0, 9.311, 0.0], [0.0, 0.0, 24.144]], "at_a_height_of_-1.11_ang": ["Re 0.000 0.000 0.000", "Rh 1.344 0.776 2.153", "Rh 0.000 -1.552 2.153", "Rh -1.344 0.776 2.153", "Rh 1.326 0.766 -2.178", "Rh 0.000 -1.532 -2.178", "Rh -1.326 0.766 -2.178", "Rh 1.331 2.315 -0.023", "Rh 2.670 -0.005 -0.023", "Rh -1.339 -2.310 -0.023", "Rh 1.339 -2.310 -0.023", "Rh -2.670 -0.005 -0.023", "Rh -1.331 2.315 -0.023", "Rh -2.698 -1.558 2.195", "Rh 2.698 -1.558 2.195", "Rh 0.000 3.115 2.195", "Rh -2.698 -1.558 -2.217", "Rh 2.698 -1.558 -2.217", "Rh 0.000 3.116 -2.217", "Rh 0.000 0.000 4.376", "Rh 2.686 3.104 2.185", "Rh 4.031 0.774 2.185", "Rh -1.345 -3.878 2.185", "Rh 1.345 -3.878 2.185", "Rh -4.031 0.774 2.185", "Rh -2.686 3.104 2.185", "Rh 4.029 2.326 -0.024", "Rh 0.000 -4.652 -0.024", "Rh -4.029 2.326 -0.024", "Rh -1.343 -0.775 -4.396"], "at_the_reference": ["Re 0.000 0.000 0.000", "Rh 1.331 2.305 0.000", "Rh 2.662 0.000 0.000", "Rh -1.331 -2.305 0.000", "Rh 1.331 -2.305 0.000", "Rh -2.662 0.000 0.000", "Rh -1.331 2.305 0.000", "Rh 1.331 0.769 -2.175", "Rh -1.331 -0.769 2.175", "Rh 1.331 -0.769 2.175", "Rh 0.000 -1.537 -2.175", "Rh 0.000 1.537 2.175", "Rh -1.331 0.769 -2.175", "Rh 2.697 1.557 2.199", "Rh -2.697 -1.557 -2.199", "Rh 0.000 -3.114 2.199", "Rh 2.697 -1.557 -2.199", "Rh -2.697 1.557 2.199", "Rh 0.000 3.114 -2.199", "Rh 1.342 0.775 4.385", "Rh -1.342 -0.775 -4.385", "Rh 0.000 -1.550 4.385", "Rh 1.342 -0.775 -4.385", "Rh -1.342 0.775 4.385", "Rh 0.000 1.550 -4.385", "Rh -4.031 -0.777 2.193", "Rh 2.688 3.102 -2.193", "Rh -2.688 -3.102 2.193", "Rh 4.031 0.777 -2.193", "Rh -1.342 -3.879 -2.193"]}, "run_times": ["r²SCAN relaxation of the perfect crystal, in the DFT code (1 atoms): 13 s on 8 vCPUs (AMD EPYC).", "r²SCAN relaxation of a fault, with single points of it and of the perfect crystal, in the DFT code (11 atoms): 267 s on 16 vCPUs (AMD EPYC).", "a search of a guest's sites and forms on the learned potential PET-MAD (132 atoms): 63 s on 16 vCPUs (AMD EPYC).", "r²SCAN runs of the wide cell without a guest, in the DFT code, 2 runs (132 atoms): 87 to 260 s each on 16 vCPUs (AMD EPYC).", "r²SCAN relaxation and single point of a guest at one site, in the DFT code, 5 runs (132 atoms): 1,077 to 2,194 s each on 16 vCPUs (AMD EPYC, Intel Xeon).", "PBEsol search for the perfect crystal's volume, in the DFT code (1 atoms): 7 s on 8 vCPUs (AMD EPYC).", "PBEsol single points on r²SCAN's structures, in the DFT code, 3 runs (132 atoms): 471 to 926 s each on 16 vCPUs (AMD EPYC).", "RPBE search for the perfect crystal's volume, in the DFT code (1 atoms): 8 s on 8 vCPUs (AMD EPYC).", "RPBE single points on r²SCAN's structures, in the DFT code, 3 runs (132 atoms): 514 to 934 s each on 16 vCPUs (AMD EPYC)."]}